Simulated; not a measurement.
{"formula": "BaBe2Cl6", "space_group": "C2/c", "property": "spin–orbit splittings at the band edges", "method": {"name": "r²SCAN with spin–orbit coupling", "program": "dft", "known_error": "In our tests on 11 semiconductors with no atom heavier than tellurium, r²SCAN's split-off energies were typically 5% under the measured ones (in Carrier and Wei, arXiv:cond-mat/0403409), while its gaps are usually too narrow, and its spin splittings have had only one test against measurement (Sakano et al., arXiv:1205.3005)."}, "notes": ["The bands, and so the gap, were made self-consistent with spin–orbit coupling, with no atom moved.", "The crystal has an inversion, which with time reversal keeps every level twofold, so no band's spins are split.", "Coordinates of k are in the reciprocal axes of the conventional cell.", "The remaining notes are on the crystal's structure and ground state.", "The gap of a halide in r²SCAN+rVV10 is typically 25 to 35% too narrow, by our tests."], "structure": {"cell": {"a": 12.07, "b": 13.256, "c": 5.733, "beta": 97.68}, "sites": [["Ba", "4e", 0, 0.1372, 0.25], ["Be", "8f", 0.1964, 0.4301, 0.2304], ["Cl", "8f", 0.132, 0.0814, 0.75], ["Cl", "8f", 0.1254, 0.3103, 0.0728], ["Cl", "8f", 0.1532, 0.4371, 0.5621]], "relaxed_in": "r²SCAN+rVV10", "starting_structure": "a calculated one from the Alexandria database"}, "values": {"r²SCAN_gap_without_the_coupling_eV": 5.39, "r²SCAN_gap_with_the_coupling_eV": 5.39, "valence_top_at": "Γ", "conduction_bottom_at": "near k = (0.08, 0, −0.25)", "valence_spin_splitting_meV": 0, "valence_spin_splitting_coefficient_α_eV_Å": 0, "conduction_spin_splitting_meV": 0, "conduction_spin_splitting_coefficient_α_eV_Å": 0}, "ground_state": {"method": "r²SCAN+rVV10", "program": "dft", "energy_above_hull_meV_per_atom": 68, "magnetic_order": "none"}, "notes_on_the_results": {"notes": ["Without the coupling, neither edge is a threefold level that lies clear of the other bands, so no split-off energy is given."]}, "run_times": {"this_property": ["r²SCAN single point (18 atoms, 24 k-points): 17 s on 4 vCPUs (Intel Xeon).", "r²SCAN single point (18 atoms, 90 k-points): 14 s on 16 vCPUs (Intel Xeon).", "r²SCAN single point with band energies, 3 runs (18 atoms, 24 k-points): from 9 s (bands at 29 k-points) to 34 s (bands at 79 k-points) on 16 vCPUs (Intel Xeon), summing to 53 s.", "r²SCAN+SOC single point with band energies (18 atoms, 24 k-points, with a search for the band edges over many further k-points): 25 s on 16 vCPUs (Intel Xeon).", "Together these used 26 vCPU-minutes."]}}